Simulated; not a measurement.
{"material": "Y₃Ge₅ on Ga₂AsSb(110)", "family": "semiconductors under one contact", "design": {"semiconductor": "Ga2AsSb", "face": "(110)", "contact": "Y3Ge5"}, "name": "Y₃Ge₅ on Ga₂AsSb(110)", "semiconductor": "Ga2AsSb", "semiconductor_face": "(110)", "contact": "Y3Ge5", "contact_structure": "AlB₂ type with ordered vacancies", "contact_space_group": "P-62m", "spin": "none, so any magnetic order is left out", "terminating_element": null, "segregated_element": null, "method": "Periodic cells of alternating semiconductor and contact, each with two interfaces and its own orientation of the contact, which takes the strain. The learned potential PET-MAD chose each cell's endings and arrangement. Our DFT code then relaxed all but the semiconductor's middle in r²SCAN (PAW, 480 eV). A barrier joins r²SCAN's Fermi level to the bulk's HSE06 band edges through the electrostatic potential in that middle, with spin–orbit coupling in the valence edge. It and the interface energy are means of the cell's two interfaces. The interface energy is against the bulk semiconductor and the strained contact, whose strain energy is the learned potential's, at the chemical potentials given, which are in the middle of any range that is left free, and against the pure element for any added atoms. That with no reservoir has each cell at the potentials that favour it least, of those that the two crystals allow with the difference between the two mixed elements held as given. A relaxation has settled once its forces are under 0.12 eV/Å and the next step promises under 0.03 eV, or once they are under 0.35 eV/Å and two steps have gained under 0.03 eV.", "check_against_measurements": {"summary": "The calculated electron barriers were compared with 84 published values, for cleanly laid metals and a few silicides on 16 semiconductors, and their difference between two semiconductors under one contact was 0.42 eV off (root mean square), or 0.38 eV without two partly finished cases. Diamond, SiC, GaN and ZnO were then set aside, as their barriers had been 0.6 to 1.2 eV off in separate checks of changing the contact, and on the other eleven it was 0.30 eV off, against 0.58 eV for predicting none, with barriers that were 0.16 eV too low on average, and nearly 0.4 eV on ZnS, ZnTe and CdTe. The difference between two contacts on one III–V crystal was worse than predicting none, and so was that between two nitrides or other such compounds on Si or Ge. On Ge, counting a later comparison, six of the seven contacts that were calculated under 0.35 eV measure 0.49 to 0.60. The ordered alloys, InAs, GaSb, AlSb, AlP, BP, BAs, BeTe, CdSe, the polar faces of CdS, compound contacts on any of these but Si and Ge, hole barriers, interface energies and the effect of changing the face are unchecked.", "properties": {"electron barrier": {"bar": "missed, with an error in a change of 0.42 eV, against a bar of 0.40 and 1.50 for predicting no change, once two partly finished cases are counted", "least_change_taken_as_resolved": "0.45 eV"}}, "failed": {"a barrier's change between two contacts on one III–V crystal": "an error in a change of 0.22 eV, against a bar of 0.40 and 0.17 for predicting no change", "a barrier's change between two nitrides or other such compounds on Si or Ge": "an error in a change of 0.36 eV, against a bar of 0.40 and 0.26 for predicting no change"}}, "notes": ["arsenic's chemical potential is against its layers as r²SCAN relaxed them, which lie much further apart than in grey arsenic", "every interface is clean and at 0 K; the search lets the outer 3 to 4 Å of each crystal mix, which for a reactive metal can take up most or all of the contact, as that may be only 11 Å thick", "the search is short and can miss the lowest arrangement, and the barriers have no image lowering or band bending", "the k-mesh is shifted to leave out the zone's centre, so states at a band's very edge aren't sampled; a negative barrier means that the Fermi level lies in the band, and its size is rough", "VASP supplied the band edges' small steps from the k-mesh to the true extrema, and the spin–orbit shift", "the two mixed elements' chemical potentials differ as the energies of formation of GaAs and GaSb do, or as nearly as the contact allows", "Ga₂AsSb is an ordered crystal, which stands for the alloy with equal parts", "a parent compound's calculated gap is 0.2 to 0.4 eV too narrow, so this crystal's is probably narrower than the real alloy's"], "caution": "Some of these results are doubtful; see the notes after them.", "electron_barrier_eV": -0.11, "hole_barrier_eV": 0.52, "hse06_band_gap_eV": 0.41, "interface_energy_J_per_m2": -0.23, "interface_energy_with_no_reservoir_J_per_m2": 0.6, "values_are": "means over the cells", "cells_without_a_result": 0, "barrier_standard_error_eV": 0.14, "barrier_standard_error_is": "from the 0.14 eV by which such a contact's cells usually scatter", "chemical_potentials_against_the_elements_eV": {"Ga": -0.2, "As": -0.63, "Sb": -0.2, "Y": -1.02, "Ge": -0.61}, "cells": [{"contact_face": "(11-20)", "contact_strains_percent": [0.1, -1.1], "area_angstrom2": 98.6, "formula": "As24Ga52Ge40Sb28Y34", "electron_barrier_eV": -0.11, "hole_barrier_eV": 0.52, "interface_energy_J_per_m2": -0.23, "rough_electron_barriers_at_the_semiconductors_upper_and_lower_faces_from_the_field_in_its_middle_eV": [0.02, -0.24], "k_mesh": [4, 2, 1], "largest_force_eV_per_angstrom": 0.103, "relaxation_settled": true, "thickest_mixed_layer_angstrom": 2.3, "contact_atoms": 74, "contact_atoms_over_3.6_angstrom_from_the_semiconductors": 53, "structure_from_the_learned_potential": {"lattice_angstrom": [[8.351, 0.0, 0.0], [0.0, 11.811, 0.0], [-4.104, -4.004, 43.823]], "species": ["Ge", "Ge", "Ge", "Ge", "Ge", "Ge", "Ge", "Ge", "Ge", "Ge", "Y", "Y", "Y", "Y", "Y", "Y", "Sb", "Sb", "Ga", "Ga", "Ga", "Ga", "Y", "Sb", "Sb", "Y", "Ga", "Ga", "As", "As", "As", "As", "Ga", "Ga", "Ga", "Sb", "Sb", "Ga", "Ga", "Ga", "Sb", "Sb", "As", "Ga", "As", "Ga", "As", "Ga", "As", "Ga", "Ga", "Sb", "Ga", "Sb", "Ga", "Sb", "Ga", "Sb", "As", "Ga", "As", "Ga", "As", "Ga", "As", "Ga", "Ga", "Sb", "Ga", "Sb", "Ga", "Sb", "Ga", "Sb", "As", "Ga", "As", "Ga", "As", "Ga", "As", "Ga", "Ga", "Sb", "Ga", "Sb", "Ga", "Sb", "Ga", "Sb", "As", "As", "As", "As", "Ga", "Ga", "Ga", "Ga", "Ga", "Ga", "Ga", "Ga", "Sb", "Sb", "Sb", "Sb", "As", "Ga", "As", "Ga", "As", "As", "Ga", "Ga", "Y", "Y", "Ga", "Ga", "Sb", "Ga", "Sb", "Ga", "Sb", "Sb", "Y", "Y", "Y", "Y", "Y", "Y", "Ge", "Ge", "Ge", "Ge", "Ge", "Ge", "Ge", "Ge", "Ge", "Ge", "Y", "Y", "Y", "Y", "Y", "Y", "Ge", "Ge", "Ge", "Ge", "Ge", "Ge", "Ge", "Ge", "Ge", "Ge", "Y", "Y", "Y", "Y", "Y", "Y", "Ge", "Ge", "Ge", "Ge", "Ge", "Ge", "Ge", "Ge", "Ge", "Ge", "Y", "Y", "Y", "Y", "Y", "Y"], "cartesian_positions_angstrom": [[6.244, 2.213, -16.618], [2.069, 2.261, -16.474], [6.247, 6.456, -16.073], [2.072, 9.722, -16.035], [2.09, 6.49, -16.009], [6.245, 9.704, -16.009], [6.244, 12.058, -14.928], [6.247, 4.158, -14.884], [2.073, 12.052, -14.9], [2.067, 4.241, -14.701], [8.287, 6.244, -14.051], [4.239, 6.213, -13.994], [8.349, 10.097, -14.003], [4.141, 10.06, -13.981], [8.335, 2.186, -13.928], [4.147, 2.183, -13.917], [6.304, 8.29, -12.538], [2.074, 7.96, -12.325], [7.385, 4.734, -11.727], [4.944, 4.456, -11.768], [8.333, 11.799, -11.638], [4.201, 11.788, -11.632], [1.995, 4.729, -11.622], [6.243, 1.875, -11.552], [2.081, 1.686, -11.468], [4.391, 7.245, -10.277], [6.488, 9.145, -9.822], [2.033, 9.11, -9.764], [4.237, 10.421, -9.508], [0.065, 10.564, -9.454], [8.355, 4.504, -9.275], [4.054, 4.472, -9.236], [6.247, 3.144, -9.26], [1.994, 2.994, -9.182], [4.213, 11.62, -7.315], [6.284, 7.489, -7.492], [2.084, 7.514, -7.481], [0.012, 5.886, -7.254], [8.333, 11.711, -7.252], [4.165, 5.91, -7.182], [6.243, 1.446, -7.278], [2.118, 1.374, -7.215], [0.0, 10.334, -5.22], [6.264, 8.96, -5.22], [0.0, 4.429, -5.22], [6.264, 3.055, -5.22], [4.176, 10.334, -5.22], [2.088, 8.96, -5.22], [4.176, 4.429, -5.22], [2.088, 3.055, -5.22], [0.0, 11.708, -3.132], [6.264, 7.381, -3.132], [0.0, 5.803, -3.132], [6.264, 1.476, -3.132], [4.176, 11.708, -3.132], [2.088, 7.381, -3.132], [4.176, 5.803, -3.132], [2.088, 1.476, -3.132], [0.0, 10.334, -1.044], [6.264, 8.96, -1.044], [0.0, 4.429, -1.044], [6.264, 3.055, -1.044], [4.176, 10.334, -1.044], [2.088, 8.96, -1.044], [4.176, 4.429, -1.044], [2.088, 3.055, -1.044], [0.0, 11.708, 1.044], [6.264, 7.381, 1.044], [0.0, 5.803, 1.044], [6.264, 1.476, 1.044], [4.176, 11.708, 1.044], [2.088, 7.381, 1.044], [4.176, 5.803, 1.044], [2.088, 1.476, 1.044], [0.0, 10.334, 3.132], [6.264, 8.96, 3.132], [0.0, 4.429, 3.132], [6.264, 3.055, 3.132], [4.176, 10.334, 3.132], [2.088, 8.96, 3.132], [4.176, 4.429, 3.132], [2.088, 3.055, 3.132], [0.0, 11.708, 5.22], [6.264, 7.381, 5.22], [0.0, 5.803, 5.22], [6.264, 1.476, 5.22], [4.176, 11.708, 5.22], [2.088, 7.381, 5.22], [4.176, 5.803, 5.22], [2.088, 1.476, 5.22], [4.167, 4.43, 7.286], [0.007, 10.322, 7.295], [0.007, 4.425, 7.292], [4.162, 10.31, 7.293], [6.262, 3.06, 7.303], [6.265, 8.976, 7.311], [2.088, 3.036, 7.311], [2.08, 8.931, 7.343], [4.145, 5.884, 9.293], [0.03, 5.851, 9.324], [0.009, 11.647, 9.396], [4.145, 11.628, 9.395], [6.243, 1.374, 9.328], [2.085, 1.426, 9.388], [6.273, 7.396, 9.421], [2.077, 7.454, 9.529], [4.209, 4.532, 11.328], [6.246, 3.01, 11.304], [8.314, 4.447, 11.341], [2.128, 3.119, 11.377], [4.192, 10.334, 11.528], [8.335, 10.381, 11.534], [6.27, 8.775, 11.661], [2.077, 8.928, 11.797], [6.291, 5.131, 13.504], [6.227, 11.073, 13.607], [3.292, 5.258, 13.709], [0.775, 11.484, 13.805], [2.143, 2.071, 13.766], [0.881, 4.709, 13.814], [6.209, 2.173, 13.81], [3.266, 11.139, 13.885], [2.177, 8.134, 14.392], [6.34, 8.124, 14.428], [0.039, 2.118, 16.045], [4.191, 2.075, 16.11], [0.099, 6.298, 16.235], [0.107, 9.941, 16.323], [4.212, 6.321, 16.265], [4.205, 9.924, 16.407], [6.299, 4.259, 16.626], [2.149, 4.205, 16.748], [6.318, 11.835, 16.939], [2.131, 11.865, 17.173], [6.343, 8.182, 17.383], [2.144, 8.208, 17.451], [6.316, 2.216, 18.31], [2.128, 2.227, 18.409], [6.329, 6.005, 18.522], [2.143, 6.016, 18.562], [4.244, 4.101, 19.522], [0.043, 4.1, 19.524], [4.25, 7.941, 19.684], [0.047, 7.946, 19.681], [4.242, 0.347, 19.571], [0.041, 0.346, 19.563], [6.327, 10.118, 19.026], [2.143, 10.087, 19.271], [6.32, 2.454, 20.986], [2.146, 2.485, 21.014], [6.322, 5.691, 21.084], [2.145, 5.659, 21.102], [6.322, 8.189, 21.82], [2.146, 8.172, 21.81], [6.319, 11.826, 21.764], [2.143, 11.842, 21.763], [4.231, 10.026, 22.963], [0.06, 10.026, 22.963], [4.239, 1.977, 23.083], [0.05, 1.976, 23.081], [4.233, 6.245, 23.118], [0.055, 6.246, 23.118], [6.324, 4.102, 23.506], [2.147, 4.11, 23.575], [6.321, 8.467, 24.432], [2.144, 8.452, 24.411], [6.323, 11.603, 24.396], [2.145, 11.567, 24.41], [6.319, 2.164, 25.304], [2.141, 2.138, 25.271], [6.32, 6.05, 25.289], [2.145, 6.06, 25.309], [4.231, 4.104, 26.292], [0.06, 4.107, 26.293], [4.239, 7.971, 26.559], [0.049, 7.97, 26.563], [4.242, 0.264, 26.566], [0.047, 0.266, 26.574]]}, "structure_relaxed_in_r2scan": {"lattice_angstrom": [[8.351, 0.0, 0.0], [0.0, 11.811, 0.0], [-4.096, -4.037, 43.856]], "species": ["Ge", "Ge", "Ge", "Ge", "Ge", "Ge", "Ge", "Ge", "Ge", "Ge", "Y", "Y", "Y", "Y", "Y", "Y", "Sb", "Sb", "Ga", "Ga", "Ga", "Ga", "Y", "Sb", "Sb", "Y", "Ga", "Ga", "As", "As", "As", "As", "Ga", "Ga", "Ga", "Sb", "Sb", "Ga", "Ga", "Ga", "Sb", "Sb", "As", "Ga", "As", "Ga", "As", "Ga", "As", "Ga", "Ga", "Sb", "Ga", "Sb", "Ga", "Sb", "Ga", "Sb", "As", "Ga", "As", "Ga", "As", "Ga", "As", "Ga", "Ga", "Sb", "Ga", "Sb", "Ga", "Sb", "Ga", "Sb", "As", "Ga", "As", "Ga", "As", "Ga", "As", "Ga", "Ga", "Sb", "Ga", "Sb", "Ga", "Sb", "Ga", "Sb", "As", "As", "As", "As", "Ga", "Ga", "Ga", "Ga", "Ga", "Ga", "Ga", "Ga", "Sb", "Sb", "Sb", "Sb", "As", "Ga", "As", "Ga", "As", "As", "Ga", "Ga", "Y", "Y", "Ga", "Ga", "Sb", "Ga", "Sb", "Ga", "Sb", "Sb", "Y", "Y", "Y", "Y", "Y", "Y", "Ge", "Ge", "Ge", "Ge", "Ge", "Ge", "Ge", "Ge", "Ge", "Ge", "Y", "Y", "Y", "Y", "Y", "Y", "Ge", "Ge", "Ge", "Ge", "Ge", "Ge", "Ge", "Ge", "Ge", "Ge", "Y", "Y", "Y", "Y", "Y", "Y", "Ge", "Ge", "Ge", "Ge", "Ge", "Ge", "Ge", "Ge", "Ge", "Ge", "Y", "Y", "Y", "Y", "Y", "Y"], "cartesian_positions_angstrom": [[6.237, 2.236, -16.6], [2.06, 2.249, -16.549], [6.232, 6.472, -16.053], [2.061, 9.852, -16.098], [2.079, 6.507, -16.01], [6.233, 9.796, -16.061], [6.238, 12.097, -14.876], [6.244, 4.16, -14.808], [2.071, 12.098, -14.854], [2.068, 4.22, -14.745], [8.289, 6.224, -14.034], [4.208, 6.194, -13.977], [8.342, 10.093, -14.012], [4.123, 10.047, -13.994], [8.327, 2.192, -13.888], [4.147, 2.201, -13.88], [6.313, 8.265, -12.614], [2.068, 8.003, -12.385], [7.385, 4.919, -11.612], [4.927, 4.468, -11.753], [8.34, 11.818, -11.636], [4.195, 11.771, -11.626], [2.001, 4.782, -11.61], [6.229, 1.859, -11.539], [2.085, 1.713, -11.484], [4.462, 7.171, -10.357], [6.486, 9.119, -9.842], [2.038, 9.092, -9.783], [4.225, 10.399, -9.522], [0.066, 10.559, -9.482], [8.341, 4.463, -9.24], [4.055, 4.441, -9.223], [6.237, 3.099, -9.25], [1.99, 2.969, -9.184], [4.205, 11.595, -7.336], [6.29, 7.5, -7.473], [2.085, 7.512, -7.476], [0.007, 5.896, -7.251], [8.34, 11.69, -7.268], [4.177, 5.923, -7.201], [6.242, 1.421, -7.27], [2.117, 1.364, -7.212], [0.0, 10.334, -5.22], [6.264, 8.96, -5.22], [0.0, 4.429, -5.22], [6.264, 3.055, -5.22], [4.176, 10.334, -5.22], [2.088, 8.96, -5.22], [4.176, 4.429, -5.22], [2.088, 3.055, -5.22], [0.0, 11.708, -3.132], [6.264, 7.381, -3.132], [0.0, 5.803, -3.132], [6.264, 1.476, -3.132], [4.176, 11.708, -3.132], [2.088, 7.381, -3.132], [4.176, 5.803, -3.132], [2.088, 1.476, -3.132], [0.0, 10.334, -1.044], [6.264, 8.96, -1.044], [0.0, 4.429, -1.044], [6.264, 3.055, -1.044], [4.176, 10.334, -1.044], [2.088, 8.96, -1.044], [4.176, 4.429, -1.044], [2.088, 3.055, -1.044], [0.0, 11.708, 1.044], [6.264, 7.381, 1.044], [0.0, 5.803, 1.044], [6.264, 1.476, 1.044], [4.176, 11.708, 1.044], [2.088, 7.381, 1.044], [4.176, 5.803, 1.044], [2.088, 1.476, 1.044], [0.0, 10.334, 3.132], [6.264, 8.96, 3.132], [0.0, 4.429, 3.132], [6.264, 3.055, 3.132], [4.176, 10.334, 3.132], [2.088, 8.96, 3.132], [4.176, 4.429, 3.132], [2.088, 3.055, 3.132], [0.0, 11.708, 5.22], [6.264, 7.381, 5.22], [0.0, 5.803, 5.22], [6.264, 1.476, 5.22], [4.176, 11.708, 5.22], [2.088, 7.381, 5.22], [4.176, 5.803, 5.22], [2.088, 1.476, 5.22], [4.168, 4.436, 7.285], [0.005, 10.326, 7.286], [0.007, 4.432, 7.291], [4.163, 10.315, 7.284], [6.262, 3.068, 7.303], [6.265, 8.982, 7.311], [2.088, 3.039, 7.319], [2.08, 8.936, 7.348], [4.151, 5.887, 9.303], [0.028, 5.858, 9.329], [0.004, 11.651, 9.392], [4.153, 11.635, 9.39], [6.245, 1.388, 9.32], [2.086, 1.419, 9.386], [6.276, 7.407, 9.41], [2.08, 7.456, 9.525], [4.191, 4.522, 11.333], [6.247, 3.027, 11.292], [8.318, 4.457, 11.345], [2.115, 3.103, 11.379], [4.192, 10.327, 11.501], [8.35, 10.368, 11.514], [6.276, 8.772, 11.651], [2.083, 8.908, 11.797], [6.289, 5.104, 13.539], [6.225, 11.045, 13.615], [3.282, 5.22, 13.732], [0.783, 11.492, 13.776], [2.134, 2.082, 13.767], [0.873, 4.697, 13.842], [6.229, 2.14, 13.774], [3.233, 11.11, 13.854], [2.199, 8.101, 14.39], [6.34, 8.089, 14.392], [0.035, 2.122, 15.993], [4.202, 2.095, 16.054], [0.099, 6.296, 16.245], [0.112, 9.917, 16.289], [4.212, 6.312, 16.276], [4.204, 9.908, 16.384], [6.312, 4.231, 16.728], [2.148, 4.187, 16.8], [6.32, 11.854, 16.92], [2.134, 11.895, 17.08], [6.339, 8.156, 17.367], [2.146, 8.167, 17.418], [6.316, 2.175, 18.359], [2.125, 2.203, 18.418], [6.333, 6.016, 18.552], [2.145, 6.019, 18.601], [4.238, 4.1, 19.545], [0.05, 4.099, 19.539], [4.242, 7.956, 19.69], [0.058, 7.961, 19.686], [4.244, 0.346, 19.564], [0.043, 0.347, 19.561], [6.33, 10.12, 18.936], [2.146, 10.111, 19.073], [6.318, 2.451, 21.045], [2.147, 2.477, 21.054], [6.321, 5.715, 21.116], [2.143, 5.702, 21.14], [6.324, 8.26, 21.779], [2.149, 8.251, 21.784], [6.322, 11.756, 21.717], [2.145, 11.781, 21.715], [4.23, 10.046, 23.012], [0.062, 10.047, 23.012], [4.237, 1.956, 23.122], [0.054, 1.958, 23.12], [4.236, 6.271, 23.135], [0.055, 6.271, 23.139], [6.322, 4.098, 23.483], [2.147, 4.104, 23.526], [6.321, 8.428, 24.433], [2.145, 8.439, 24.428], [6.321, 11.649, 24.417], [2.144, 11.662, 24.394], [6.324, 2.177, 25.333], [2.143, 2.172, 25.306], [6.318, 6.027, 25.273], [2.147, 6.05, 25.285], [4.231, 4.111, 26.316], [0.059, 4.115, 26.325], [4.233, 7.968, 26.58], [0.055, 7.968, 26.589], [4.24, 0.252, 26.616], [0.051, 0.258, 26.63]]}}], "notes_on_the_results": {"notes": ["at electron barriers under 0.19 eV the Fermi level is inside r²SCAN's own conduction band, whose electrons may hold the barrier up", "in its cell the two crystals have mixed, so the interface isn't abrupt: the barrier there is that of the mixed layer found, and not of the contact's own crystal and face, and the interface energy includes the heat of that reaction, as far as this thin cell and short search let it go", "the search could add or remove atoms at the chemical potentials given, as if from a reservoir, and the interface energy includes what that gained; had the two crystals been their only source, with pure elements left over or the alloy's proportions shifted, the same cells would give 0.60 J/m², or less if those elements reacted in turn"]}, "run_times": ["structure search with the learned potential PET-MAD (178 atoms): 818 s on 16 vCPUs (AMD EPYC).", "r²SCAN relaxation in our DFT code (178 atoms): 170 s on 60 vCPUs (AMD EPYC).", "r²SCAN single point in our DFT code (178 atoms): 377 s on 60 vCPUs (AMD EPYC)."]}